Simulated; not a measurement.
{"formula": "Ag2FeF5", "space_group": "Immm", "property": "band gap and magnetic moments under pressure", "method": {"name": "r²SCAN+U (U = 2.5 eV on Fe), from cells of slightly less and more volume with the shape and atoms relaxed, at 0 K", "program": "dft", "known_error": "In our tests of r²SCAN on nine mostly stiff crystals without moments, the gap's dE/d ln V was on average 1.0 eV from the measured one and its dE/dP 7 meV per GPa, though a soft crystal's error per GPa can be many times that, and those tests say nothing of a magnet's slopes."}, "notes": ["The remaining notes are on the crystal's structure and ground state.", "In our tests on five chlorides and bromides, the gap in r²SCAN with a U was up to 1.5 eV too narrow. We have tested no fluoride, whose gap may be several eV too narrow.", "r²SCAN+U can choose the wrong magnetic order, or give one to a crystal that really has none."], "values": {"gap_slope_with_pressure_meV_per_GPa": -23.3, "gap_slope_with_log_volume_eV": 1.38, "least_direct_gap_slope_with_log_volume_eV": 1.17, "log_moment_slope_with_log_volume": 0.01, "hydrostatic_bulk_modulus_GPa": 59.2}, "structure": {"cell": {"a": 3.91, "b": 5.593, "c": 10.06}, "sites": [["Ag", "4i", 0, 0, 0.3527], ["Fe", "2a", 0, 0, 0], ["F", "2b", 0, 0.5, 0.5], ["F", "8l", 0, 0.2433, 0.1355]], "relaxed_in": "r²SCAN+U (U = 2.5 eV on Fe)", "starting_structure": "a calculated one from the Alexandria database"}, "ground_state": {"method": "r²SCAN+U", "program": "dft", "energy_above_hull_meV_per_atom": 0, "band_gap_eV": 1.92, "magnetic_order": "antiferromagnetic"}, "notes_on_the_results": {"notes": ["With 2% less and more volume (steps of 0.02 in ln V), and the shape and atoms relaxed, in the same magnetic order, the pressure changes by +1.27 and −1.10 GPa, which is a bulk modulus of 59.2 GPa. Each 1% of volume changes a by 0.07%, b by 0.33% and c by 0.60%.", "The r²SCAN+U gap changes by −27 meV when squeezed and by +29 meV when stretched, so dE/d ln V is 1.38 eV and dE/dP is −23.3 meV per GPa.", "The least direct gap changes by −22 meV when squeezed and by +25 meV when stretched, so its dE/d ln V is 1.17 eV and its dE/dP is −19.7 meV per GPa.", "The integral of the spin density's size, which is 0.61 μB per atom, changes by −0.02% when squeezed and by +0.02% when stretched, so d ln m/d ln V is 0.01.", "The remaining notes are on the crystal's structure and ground state.", "The crystal's relaxation began in space group C2/c with 16 atoms in the primitive cell, and ended within 0.03 Å of the higher symmetry of space group Immm."]}, "run_times": {"this_property": ["r²SCAN+U relaxation in a fixed cell, 9 runs (32 atoms, 90 k-points, spin-polarised): from 62 s (1 step) to 2.9 min (4 steps) on 16 vCPUs (Intel Xeon), summing to 13 min.", "r²SCAN+U single point, 2 runs (16 atoms, 180 k-points, spin-polarised): 17 to 32 s each on 16 vCPUs (Intel Xeon).", "r²SCAN+U single point with band energies, 3 runs (16 atoms, 180 k-points, bands at 76 k-points, spin-polarised): 13 to 31 s each on 16 vCPUs, summing to 57 s.", "Together these used 4.0 vCPU-hours."]}}